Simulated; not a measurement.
{"formula": "Ca2MgTaO6", "space_group": "P2_1/c", "property": "band gap", "method": {"name": "HSE06, without phonons or spin–orbit coupling", "program": "dft", "known_error": "We have no test on such magnets, and in our tests on 44 magnetic insulators of 3d metals HSE06 missed the measured gap by 0.7 eV on average."}, "notes": ["HSE06 with spin–orbit coupling isn't set up here for magnets.", "Spin–orbit coupling, which is left out, may change this gap.", "The remaining notes are on the crystal's structure and ground state.", "r²SCAN can give a metal moments that are too large, or that the real one lacks, and can choose the wrong order."], "caution": "The crystal's structure or ground state is in some doubt; see the notes after the results.", "structure": {"cell": {"a": 5.457, "b": 5.648, "c": 9.403, "beta": 124.41}, "sites": [["Ca", "4e", 0.2273, 0.0546, 0.7449], ["Mg", "2a", 0, 0, 0], ["Ta", "2d", 0.5, 0, 0.5], ["O", "4e", 0.1626, 0.1997, 0.4522], ["O", "4e", 0.2493, 0.7154, 0.4467], ["O", "4e", 0.353, 0.0292, 0.2546]], "relaxed_in": "r²SCAN", "starting_structure": "a calculated one from the Alexandria database"}, "values": {"band_gap_eV": 0.28, "gap_type": "direct", "valence_top_at": "Γ", "conduction_bottom_at": "Γ", "least_direct_gap_eV": 0.28, "band_gap_with_spin_orbit_eV": null, "sizes_of_the_largest_moments_within_atomic_spheres_μB": {"O": 0.24}}, "ground_state": {"method": "r²SCAN", "program": "dft", "energy_above_hull_meV_per_atom": 105, "band_gap_eV": 0.0, "band_gap_with_spin_orbit_eV": 0.0, "magnetic_order": "ferromagnetic"}, "notes_on_the_results": {"notes": ["Both edges belong to the minority spin.", "The remaining notes are on the crystal's structure and ground state.", "The crystal's carriers and moments are those of holes in its anions' p bands. A functional without exact exchange spreads such holes too far, and so can a hybrid on the same symmetric structure. A real crystal would probably trap them, on single anions or in bonds between two, and not be a magnetic metal."]}, "run_times": {"this_property": ["HSE06 single point with band energies, 2 runs (20 atoms, 64 k-points, spin-polarised): 93 s (bands at 11 k-points) and 94 s (bands at 5 k-points) on 16 vCPUs (AMD EPYC).", "PBEsol+U single point (20 atoms, 12 k-points, spin-polarised): 10 s on 4 vCPUs (AMD EPYC).", "HSE06 single point (20 atoms, 64 k-points, spin-polarised): 71 s on 16 vCPUs (AMD EPYC).", "Together these used 69 vCPU-minutes."]}}